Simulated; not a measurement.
{"material": "amorphous SiO₂/largely crystalline HfO₂ with an oxide layer of 75% Sr and 25% Ta", "family": "dipole layers between amorphous silica and largely crystalline hafnia", "design": {"dopant": "Sr", "codopant": "Ta", "share": 25}, "added_cations_1e14_per_cm2": {"Sr": 5.44, "Ta": 1.81}, "method": "Learned potentials made this structure. NEP89 quenched the two films, and PET-MAD relaxed them, and then, with every mass set to 25 u, melted the middle of the stack at 5000 K, held it at 3200 K for 4.5 ps, cooled it to 1400 K in 9 ps and then to 100 K, and relaxed it. r²SCAN at 500 eV (PAW, Γ point, dipole correction) then relaxed it for up to 12 steps, towards 0.12 eV/Å. Atoms tagged 0 stayed where the potentials put them, and those tagged 2 moved as one body. The undoped stacks' and crystalline oxides' values were calculated beforehand in the DFT code, with the same PAW files. A threshold shift is the vacuum step of a blank, which is the same stack with a layer of HfO₂, less this stack's.", "check_against_measurements": "This method missed its check: for six elements, differences between mean shifts were 0.32 V off, where 0.25 was allowed and predicting no change gives 0.44. That supports a large change's direction, and not its size. The other quantities are unchecked. Measured with Sr alone, in other stacks: the most negative of five caps of unknown dose (Kirsch et al., Applied Physics Letters, 2008), whose shifts were 0.25 to 0.6 V in size (Sivasubramani et al., VLSI Symposium 2007).", "limits": "There is no silicon channel, gate metal or fixed charge, and the layer was put at the interface by hand. The potentials have no explicit long-range electrostatics. PET-MAD's energies favour large dipoles more than r²SCAN's do, so it probably exaggerates differences between layers. The slab's free faces can set its gap. The melt's height is fixed by an assumed volume for each oxide, which the added thickness mostly repeats.", "note": "This is one small glass. Its step scatters from glass to glass by 0.6 to 1.2 V, depending on the layer, so only the mean of many is a prediction. A state's shares are as the DFT code divides it among the atoms, and another division would give other shares.", "zero_of_the_shifts": "The blank only adds HfO₂ to HfO₂, which should shift nothing, yet its vacuum step lies 0.26 ± 0.05 V from that of the stack with no layer, for an unknown cause. So the zero of these shifts is unsure by about that much, and those from the blank were mostly more negative than the measured ones.", "threshold_shift_of_all_cells_V": {"mean": -0.908, "standard_error": 0.078, "cells": 128, "mean_from_the_stack_with_no_layer": -0.643}, "r2SCAN": {"vacuum_step_hafnia_less_silica_eV": -0.872, "slab_gap_eV": 3.836, "highest_filled_state_shares": {"Si": 0.0, "O": 0.95, "Hf": 0.04, "Sr": 0.01, "Ta": 0.0}, "lowest_empty_state_shares": {"Si": 0.0, "O": 0.45, "Hf": 0.54, "Sr": 0.0, "Ta": 0.0}, "threshold_shift_V": -1.149, "largest_force_left_eV_per_angstrom": 0.558, "dopants": {"Sr": {"effective_coordination_number": 5.69, "oxygen_bond_angstrom": 2.58, "share_of_its_oxygens_on_Si": 0.6, "share_of_its_oxygens_on_Hf": 0.5}, "Ta": {"effective_coordination_number": 4.63, "oxygen_bond_angstrom": 1.941, "share_of_its_oxygens_on_Si": 0.55, "share_of_its_oxygens_on_Hf": 0.36}}, "Si_O_Si_bridges": 37, "oxygens_on_one_Si": 21, "O_O_bonds": 0}, "structure_from_the_learned_potentials": {"cell_angstrom": [10.5, 10.5, 29.0], "elements": "Si O O Si O O Si O O O O O O O O O O O Si Si O Si O O O O Si Si O O Si O O Si Si O Si O Si Si O O O O Si Si O O O O O O O Si Si O O O Si Si Si O O Si O O O Si O O O Si O Hf Hf O Hf O O O Hf O O Hf O O O O O O Hf Hf Hf O O O O Hf O Hf Hf O O Hf Hf O O Hf O Hf Hf O Hf O Hf O Hf O O O O O Hf O O Hf O O O Hf O O O O O O O O O O O Hf O Hf O Sr O O O Sr O Sr Sr Ta O O O O Sr O Ta Sr O", "tags": "1101100101110010011011110110010001000101000001111001001000110110100010101112221221122122211212112222111212211222211211112211221211212112212211121111111111111111111", "positions_angstrom": [[4.002, 9.466, 11.398], [3.421, 6.6, 9.769], [6.627, 9.704, 5.317], [2.827, 1.184, 13.4], [6.794, 1.596, 15.613], [6.718, 4.893, 7.511], [4.509, 2.993, 8.224], [5.903, 2.899, 9.055], [7.6, 8.615, 7.609], [9.972, 2.404, 10.506], [5.261, 6.701, 14.475], [6.162, 4.265, 14.89], [5.556, 5.339, 5.174], [1.045, 4.351, 5.834], [4.078, 9.868, 9.819], [8.348, 3.036, 8.174], [1.243, 9.675, 5.448], [7.509, 4.542, 10.177], [2.464, 6.878, 11.073], [0.204, 8.68, 6.224], [3.612, 0.276, 12.267], [9.317, 8.117, 13.965], [5.392, 8.747, 11.768], [2.821, 8.356, 11.66], [4.457, 6.346, 7.293], [9.882, 9.551, 14.566], [5.313, 5.528, 15.612], [7.862, 9.688, 6.394], [9.864, 2.401, 6.137], [0.947, 6.956, 10.504], [4.021, 10.445, 8.334], [7.293, 3.114, 5.726], [2.915, 6.08, 5.2], [10.306, 3.317, 9.315], [3.371, 5.82, 8.356], [4.822, 3.277, 6.644], [7.117, 3.914, 8.754], [8.962, 9.876, 9.656], [1.555, 5.878, 6.09], [7.853, 5.159, 11.687], [3.652, 4.265, 8.773], [3.831, 10.454, 5.213], [1.917, 5.953, 7.671], [3.85, 1.557, 8.423], [6.113, 4.17, 6.172], [0.012, 0.554, 14.429], [9.243, 5.994, 11.47], [6.499, 9.269, 16.889], [10.487, 7.059, 13.787], [1.891, 1.73, 6.066], [5.171, 9.845, 7.352], [9.222, 1.49, 14.023], [8.015, 0.734, 6.882], [0.844, 2.901, 6.571], [10.076, 4.512, 16.463], [9.223, 9.119, 5.716], [2.683, 10.059, 7.498], [0.941, 3.118, 8.184], [10.04, 6.335, 10.104], [9.124, 8.75, 8.586], [2.395, 0.167, 6.011], [2.597, 5.788, 12.251], [7.491, 7.027, 18.978], [8.362, 2.306, 6.703], [1.236, 0.652, 13.386], [4.749, 7.971, 5.294], [0.517, 7.113, 5.833], [4.431, 6.442, 5.679], [9.171, 7.21, 9.108], [0.293, 8.938, 7.831], [10.233, 4.891, 9.39], [5.069, 9.499, 5.753], [0.379, 3.473, 17.504], [7.296, 2.307, 19.791], [7.607, 7.614, 16.962], [3.69, 9.186, 22.007], [4.807, 7.437, 22.296], [6.172, 0.434, 23.768], [3.823, 0.366, 20.203], [3.688, 5.691, 22.007], [4.805, 0.436, 22.293], [6.57, 2.256, 12.926], [3.684, 5.634, 18.491], [7.47, 9.18, 23.396], [3.69, 2.188, 22.005], [2.406, 7.905, 20.04], [8.94, 5.683, 22.008], [6.216, 2.18, 21.81], [8.615, 0.43, 23.818], [9.016, 8.897, 17.736], [6.428, 7.914, 13.238], [2.222, 9.184, 23.4], [2.319, 5.974, 19.966], [3.366, 3.938, 23.82], [7.593, 0.084, 19.85], [4.87, 3.915, 20.171], [8.614, 3.929, 23.817], [4.804, 3.939, 22.293], [8.619, 7.432, 23.824], [7.467, 2.18, 23.394], [5.337, 0.17, 15.695], [1.47, 9.342, 18.089], [4.99, 7.213, 20.199], [2.219, 2.187, 23.395], [1.989, 9.828, 19.966], [0.923, 3.937, 23.769], [8.941, 9.18, 22.007], [9.24, 5.686, 19.296], [3.729, 5.172, 15.796], [10.059, 7.432, 22.299], [10.055, 3.932, 22.294], [0.97, 9.175, 21.816], [7.47, 5.681, 23.396], [10.025, 4.036, 20.248], [5.738, 5.649, 19.296], [3.371, 7.439, 23.826], [0.413, 2.455, 19.302], [2.201, 3.684, 19.515], [8.98, 2.052, 18.734], [5.785, 1.813, 18.735], [6.218, 9.178, 21.812], [6.178, 7.432, 23.77], [2.412, 4.495, 17.324], [4.036, 10.441, 17.295], [6.173, 3.935, 23.768], [2.219, 5.687, 23.399], [10.434, 0.176, 20.136], [0.966, 2.18, 21.812], [3.481, 2.874, 17.326], [9.018, 9.261, 19.662], [6.217, 5.682, 21.811], [9.808, 7.442, 20.232], [0.967, 5.681, 21.814], [6.056, 6.048, 17.003], [8.11, 7.557, 14.99], [3.365, 0.438, 23.818], [8.939, 2.179, 22.004], [8.347, 4.11, 12.826], [0.928, 7.431, 23.775], [0.924, 0.436, 23.769], [7.482, 4.393, 19.484], [3.795, 2.285, 19.186], [2.293, 9.037, 15.549], [10.055, 0.431, 22.294], [8.32, 8.566, 12.726], [0.282, 4.558, 13.257], [9.115, 3.76, 15.407], [9.151, 5.637, 17.257], [6.608, 6.02, 12.188], [2.356, 6.986, 14.515], [0.963, 5.074, 15.753], [5.5, 9.422, 19.17], [8.664, 0.637, 16.808], [2.201, 10.37, 16.713], [5.812, 9.494, 14.281], [0.885, 5.824, 18.679], [3.516, 0.86, 14.877], [2.812, 2.742, 13.067], [8.533, 0.575, 11.559], [0.595, 0.86, 15.942], [7.504, 2.912, 14.324], [4.59, 4.23, 12.702], [1.935, 1.209, 18.766]]}, "structure_after_r2SCAN": {"cell_angstrom": [10.5, 10.5, 29.0], "elements": "Si O O Si O O Si O O O O O O O O O O O Si Si O Si O O O O Si Si O O Si O O Si Si O Si O Si Si O O O O Si Si O O O O O O O Si Si O O O Si Si Si O O Si O O O Si O O O Si O Hf Hf O Hf O O O Hf O O Hf O O O O O O Hf Hf Hf O O O O Hf O Hf Hf O O Hf Hf O O Hf O Hf Hf O Hf O Hf O Hf O O O O O Hf O O Hf O O O Hf O O O O O O O O O O O Hf O Hf O Sr O O O Sr O Sr Sr Ta O O O O Sr O Ta Sr O", "tags": "1101100101110010011011110110010001000101000001111001001000110110100010101112221221122122211212112222111212211222211211112211221211212112212211121111111111111111111", "positions_angstrom": [[4.055, 9.417, 11.35], [3.5, 6.626, 9.737], [6.627, 9.704, 5.317], [2.827, 1.12, 13.296], [6.783, 1.563, 15.359], [6.718, 4.893, 7.511], [4.509, 2.993, 8.224], [5.897, 2.91, 9.063], [7.6, 8.615, 7.609], [10.175, 2.813, 10.663], [5.371, 6.753, 14.226], [6.235, 4.286, 14.676], [5.556, 5.339, 5.174], [1.045, 4.351, 5.834], [3.982, 9.827, 9.786], [8.348, 3.036, 8.174], [1.243, 9.675, 5.448], [7.57, 4.505, 10.16], [2.501, 6.843, 11.012], [0.204, 8.68, 6.224], [3.679, 0.222, 12.224], [9.389, 8.204, 13.681], [5.52, 8.8, 11.546], [2.947, 8.249, 11.717], [4.457, 6.346, 7.293], [9.832, 9.624, 14.393], [5.424, 5.588, 15.35], [7.862, 9.688, 6.394], [9.864, 2.401, 6.137], [1.03, 7.01, 10.356], [4.021, 10.445, 8.334], [7.293, 3.114, 5.726], [2.915, 6.08, 5.2], [10.348, 3.516, 9.288], [3.371, 5.82, 8.356], [4.822, 3.277, 6.644], [7.117, 3.914, 8.754], [8.963, 10.136, 9.476], [1.555, 5.878, 6.09], [7.978, 5.164, 11.631], [3.652, 4.265, 8.773], [3.831, 10.454, 5.213], [1.917, 5.953, 7.671], [3.85, 1.557, 8.423], [6.113, 4.17, 6.172], [0.015, 0.579, 14.221], [9.414, 5.89, 11.385], [6.643, 9.314, 16.627], [10.602, 7.236, 13.458], [1.891, 1.73, 6.066], [5.171, 9.845, 7.352], [9.276, 1.54, 13.737], [8.015, 0.734, 6.882], [0.844, 2.901, 6.571], [10.252, 4.44, 16.182], [9.223, 9.119, 5.716], [2.683, 10.059, 7.498], [0.941, 3.118, 8.184], [10.089, 6.422, 10.029], [9.124, 8.866, 8.58], [2.395, 0.167, 6.011], [2.569, 5.648, 12.084], [7.721, 7.031, 18.601], [8.362, 2.306, 6.703], [1.247, 0.621, 13.175], [4.749, 7.971, 5.294], [0.517, 7.113, 5.833], [4.431, 6.442, 5.679], [9.118, 7.417, 9.285], [0.293, 8.938, 7.831], [10.17, 5.082, 9.082], [5.069, 9.499, 5.753], [0.688, 3.538, 17.239], [7.635, 2.492, 19.501], [7.795, 7.674, 16.644], [3.975, 9.387, 21.677], [5.092, 7.639, 21.966], [6.457, 0.636, 23.438], [4.219, 0.561, 19.914], [3.973, 5.893, 21.678], [5.09, 0.638, 21.963], [6.651, 2.299, 12.698], [3.914, 5.757, 18.145], [7.756, 9.382, 23.067], [3.975, 2.39, 21.676], [2.717, 8.15, 19.577], [9.225, 5.885, 21.678], [6.501, 2.382, 21.48], [8.9, 0.632, 23.488], [9.24, 8.895, 17.257], [6.537, 7.95, 13.026], [2.507, 9.386, 23.07], [2.612, 6.196, 19.602], [3.651, 4.14, 23.49], [8.109, 0.079, 19.286], [5.148, 4.078, 19.848], [8.9, 4.13, 23.487], [5.09, 4.141, 21.964], [8.905, 7.634, 23.494], [7.752, 2.381, 23.064], [5.373, 0.106, 15.544], [1.178, 9.641, 18.017], [5.236, 7.35, 19.865], [2.504, 2.388, 23.066], [2.362, 10.056, 19.721], [1.208, 4.138, 23.44], [9.227, 9.382, 21.677], [9.508, 5.814, 18.96], [3.839, 5.226, 15.464], [10.344, 7.634, 21.969], [10.34, 4.133, 21.964], [1.256, 9.377, 21.486], [7.755, 5.883, 23.067], [10.318, 4.21, 19.927], [5.994, 5.783, 18.958], [3.656, 7.64, 23.496], [0.735, 2.585, 19.073], [2.508, 3.82, 19.206], [9.295, 2.236, 18.466], [6.149, 1.904, 18.434], [6.503, 9.38, 21.482], [6.463, 7.634, 23.44], [2.62, 4.55, 17.024], [4.031, 10.24, 17.111], [6.458, 4.137, 23.438], [2.504, 5.889, 23.07], [10.814, 0.522, 19.92], [1.251, 2.382, 21.482], [3.825, 3.006, 17.032], [9.694, 9.44, 19.104], [6.502, 5.884, 21.482], [10.064, 7.607, 19.871], [1.253, 5.882, 21.484], [6.209, 6.093, 16.704], [8.168, 7.558, 14.643], [3.651, 0.64, 23.488], [9.224, 2.381, 21.674], [8.434, 4.157, 12.806], [1.213, 7.633, 23.445], [1.209, 0.638, 23.439], [7.746, 4.495, 19.194], [4.133, 2.453, 18.887], [2.089, 8.936, 15.544], [10.341, 0.632, 21.964], [8.383, 8.692, 12.457], [0.533, 4.094, 12.903], [9.158, 3.556, 15.37], [9.403, 5.637, 16.945], [6.742, 6.082, 12.036], [2.311, 6.989, 14.277], [1.062, 4.971, 15.332], [5.907, 9.528, 18.966], [8.657, 0.777, 16.651], [2.188, 10.394, 16.524], [5.775, 9.501, 14.073], [1.17, 5.964, 18.343], [3.421, 0.76, 14.805], [2.852, 2.686, 12.976], [8.363, 0.633, 11.465], [0.629, 0.928, 15.707], [7.558, 2.922, 14.155], [4.64, 4.205, 12.586], [2.302, 1.335, 18.468]]}, "run_times": ["melt and quench of 2 cells with the learned potential PET-MAD, 64 runs (163 atoms): 2,571 to 5,003 s each on 4 vCPUs (AMD EPYC, Intel Xeon).", "r²SCAN relaxation, 128 runs (163 atoms): 130 to 856 s each on 16 vCPUs (AMD EPYC, Intel Xeon).", "HSE06 single point, 4 runs (163 atoms): 419 to 709 s each on 16 vCPUs (AMD EPYC, Intel Xeon)."]}